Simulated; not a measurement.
{"fragment": "CH3CHO", "formula": "C2H4O", "face": "η₂-CuAl(001)", "about": "Part of a network of reactions for the thermal atomic layer deposition of CuAl on itself. The slab was cut from the crystal at rev-vdW-DF2's lattice (a = 12.064, b = 4.085, c = 6.914 Å), and is 11.3 Å thick, with its lowest 70% of atoms held and Al and Cu outermost. That cell is monoclinic, with β = 124.9°. In rev-vdW-DF2 it had the lowest surface energy of 43 endings of 6 low-index faces that aren't polar, each in its smallest cell, at chemical potentials midway between those of the film's equilibria with its two neighbouring solids. In rev-vdW-DF2's tests of this slab with Cl, CO and an adatom, a finer k-mesh than the energies' moved an energy of adsorption by up to 0.02 eV (1.6%), a wider cell (where the site was the same) by 0.01 eV (1.1%), and more held layers by 0.05 eV (3.6%), where the percentages are of those energies' mean size. The film is taken to be this form of the crystal, though it may grow in another, or be amorphous.", "method": "Plane-wave PAW DFT. rev-vdW-DF2 made the structures and vibrations, from starts that learned potentials proposed, and r²SCAN+rVV10, optB88-vdW and RPBE are single points on those structures. optB88-vdW is close kin to rev-vdW-DF2, so their agreement shows little, and RPBE has no dispersion, so it binds large fragments too weakly. A star marks what is adsorbed. Each fragment is alone in its cell on a clean face, where a film that grows is crowded and rough. Energies are electronic, with no zero-point energy unless they say so. The slab is Al60Cu55, with its lowest 80 atoms held, in a cell of 1.23 nm² by 27.5 Å, with a dipole correction. Its k-mesh is 2×2 shifted for structures and 3×3 shifted for energies, which are extrapolated from a Gaussian smearing of 0.2 eV. Each energy had a search for lower electronic states. rev-vdW-DF2's also tested for a magnet, and the other methods have spin only where it found one. Free molecules and solids were relaxed in rev-vdW-DF2 too, in cells and meshes of their own, and each method has one cutoff for them and the slab. Atoms count as bonded within 1.22 times the sum of their covalent radii plus 0.1 Å, and hollows of different stacking aren't told apart. Wavenumbers are with the slab held still, so by the reduced mass the stretch of a bond to one of its atoms is too low, by up to about half where that atom is much the lighter.", "search": "The learned potential PET-MAD relaxed 112 starts, which were made by docking it at random sites. It then tried 64 changes to the lowest. Another learned potential relaxed 144 more starts. DFT relaxed 5 of the proposed structures.", "known_errors": ["Against 9 binding energies of H, O and small molecules on Ru, Rh and Ir, derived from measurements, the mean absolute error was 0.33 eV (29% of the mean size) in rev-vdW-DF2, 0.49 (43%) in r²SCAN+rVV10, 0.33 (29%) in optB88-vdW and 0.29 (25%) in RPBE. In rev-vdW-DF2, all of them were too strong. RPBE's error is mostly that of NH₃ and two alkanes, which it binds too weakly or not at all. In rev-vdW-DF2, 7 differences between them of over 0.2 eV (0.61 on average) were 25% off, and 100% had the right sign. So rev-vdW-DF2 missed our pass mark (0.2 eV and 25%, with differences under 50% off and 85% right in sign). Trends between faces are barely tested. No measured case had a halogen, a precursor or a large ligand, or was on Mo or a compound.", "A random 75 early fragments were searched again, about three times as hard and from another seed. In rev-vdW-DF2 that found a state over 0.1 eV lower (3% of a mean formation energy) in 6 of them, by at most 0.8 eV. The larger ones among them had had about 50 to 65 starts on PET-MAD, where later ones have 112."], "adsorption_energy_eV": {"reaction": "CH3CHO(g) → CH3CHO*", "rev-vdW-DF2": -1.95, "r²SCAN+rVV10": -1.96, "optB88-vdW": -2.1, "RPBE": -1.22, "range": "0.88 eV, 49% of their mean size (0.15 eV without RPBE)", "signs": "agree"}, "formation_energy_eV": {"reaction": "2 CH4(g) + H2O(g) → CH3CHO* + 3 H2(g)", "rev-vdW-DF2": 0.6, "r²SCAN+rVV10": 0.91, "optB88-vdW": 0.39, "RPBE": 1.49, "range": "1.10 eV, 130% of their mean size (0.52 eV without RPBE)", "signs": "agree"}, "desorption": {"about": "Whole, by detailed balance with an ideal gas, assuming that every collision sticks with no barrier, on 15 sites a nm². It may react sooner. The adsorbate's atoms vibrate harmonically on a rigid slab, with imaginary modes and those under 50 cm⁻¹ raised to that, which understates the entropy of what is loosely bound.", "°C": [200, 300, 400], "rev-vdW-DF2_zero_point_change_on_adsorbing_eV": 0.05, "free_energy_of_adsorption_at_10_Pa_eV": {"rev-vdW-DF2": [-0.6, -0.33, -0.07], "r²SCAN+rVV10": [-0.62, -0.35, -0.08], "optB88-vdW": [-0.76, -0.49, -0.22], "RPBE": [0.12, 0.39, 0.66]}, "log10_rate_constant_per_s": {"rev-vdW-DF2": [-2.4, 1.1, 3.5], "r²SCAN+rVV10": [-2.5, 1.0, 3.4], "optB88-vdW": [-4.0, -0.3, 2.3], "RPBE": [5.4, 7.5, 9.0], "range": [9.4, 7.8, 6.7], "range_without_RPBE": [1.6, 1.4, 1.2]}}, "in_rev-vdW-DF2": {"bonded": "C to 1 Al; O to 1 Al", "bonds_to_the_slab_Å": {"C5–Al(s)": [2.08], "O7–Al(s)": [1.76]}, "own_bonds_Å": {"C1–H2": 1.1, "C1–H3": 1.1, "C1–H4": 1.1, "C1–C5": 1.52, "C5–H6": 1.11, "C5–O7": 1.42}, "bader_charge_e": -1.4, "bader_charges_e": {"C1": 0.03, "H2": -0.01, "H3": 0.0, "H4": -0.01, "C5": -0.05, "H6": -0.03, "O7": -1.32}, "work_function_eV": {"clean": 4.09, "with_it": 4.36}, "largest_move_of_a_slab_atom_Å": 0.49, "wavenumbers_cm-1": "57 116 167 237 248 313 438 574 854 898 1015 1066 1140 1273 1344 1415 1438 2786 2910 2968 2990", "poses_and_their_eV_above_it_on_the_structures_mesh": [["C to 1 Al; O to 1 Al", 0.0], ["C to 1 Al; O to 2 Al", 0.05]], "structure_Å": "C1 0.00 0.00 3.19; H2 0.46 -0.96 3.47; H3 0.06 0.68 4.06; H4 -1.07 -0.18 2.98; C5 0.70 0.60 1.99; H6 1.79 0.71 2.20; O7 0.14 1.88 1.70; Al(s) 0.62 -0.61 0.31; Al(s) 0.37 2.79 0.22"}, "run_times": ["a search for a fragment's poses with the learned potential PET-MAD (122 atoms): 902 s on 16 vCPUs (Intel Xeon).", "relaxations with a learned potential, and not DFT (122 atoms): 35 s on one shared H100.", "rev-vdW-DF2 relaxation of a slab, 6 runs (115 to 122 atoms): 109 to 362 s each on 16 vCPUs (AMD EPYC, Intel Xeon).", "rev-vdW-DF2 single point on a slab, with a search for lower electronic states, 4 runs (115 to 122 atoms): 61 to 865 s each on 16 vCPUs (Intel Xeon).", "r²SCAN+rVV10 single point on a slab, with a search for lower electronic states, 2 runs (115 to 122 atoms): 171 to 259 s each on 16 vCPUs (AMD EPYC).", "optB88-vdW single point on a slab, with a search for lower electronic states, 2 runs (115 to 122 atoms): 81 to 266 s each on 16 vCPUs (AMD EPYC, Intel Xeon).", "RPBE single point on a slab, with a search for lower electronic states, 2 runs (115 to 122 atoms): 43 to 113 s each on 16 vCPUs (AMD EPYC, Intel Xeon).", "rev-vdW-DF2 force constants of an adsorbate by finite differences in the DFT code, 2 runs (122 atoms): 715 to 1,139 s each on 16 vCPUs (AMD EPYC, Intel Xeon)."]}